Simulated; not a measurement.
{"material": "amorphous Ca₀.₈Si₀.₂O₁.₂ on GaN", "family": "amorphous insulators on GaN and silicon carbide", "design": {"channel": "GaN", "host": "Ca", "guest": "Si", "share": 0.2, "nitrogen": 0}, "what": "one periodic stack of amorphous Ca₀.₈Si₀.₂O₁.₂ and GaN(0001), with two interfaces", "formula": "Ca44Ga120H18N120O75Si11", "method": "Quenched from the melt with the learned potential PET-MAD, and partly relaxed in r²SCAN with the channel's inner planes held. The barriers use this stack's line-up, HSE06 edges for the channel, and dielectric-dependent PBE0 edges for the vibrating glass. The channel is two mirrored halves, whose backs are capped with hydrogen and face each other across a gap.", "check_against_measurements": {"summary": "Barriers for holes were compared with 18 photoemission values from three groups, mostly of simple oxides on GaN. A change of insulator within one group's values was 0.63 eV off, against 1.03 eV for predicting no change, but among the metal oxides alone it was hardly better than predicting no change. Barriers for electrons failed the same check (1.6 eV off, no better than no change), and oxynitrides, the interface's own dipole and the other properties are unchecked.", "properties": {"barrier for holes": {"bar": "missed, with an error in a change of 0.63 eV, where 0.5 was allowed and predicting no change gives 1.03", "least_change_taken_as_resolved": "0.65 eV"}}, "failed": {"barrier for electrons": "an error in a change of 1.63 eV, against a bar of 0.50 and 1.60 for predicting no change"}}, "known_limit": "Against 12 measured cases on GaN and SiC, ten of this method's conduction edges were within about 0.8 eV, as often high as low. MgO's was about 3 eV too low, and that of an oxide of Al and Ti 1.5 eV too high. So a change in the barrier for electrons between insulators was no better than predicting none.", "caveats": ["By our own rule, a cell is partly crystallised if its cations' strongest Bragg peak is over half a perfect crystal's. Glassy ones have 0.15 to 0.4 of it, and some lie between.", "The hybrid's gaps of these glasses can miss those of real films by about 2 eV either way. Silica's is 9.9 eV against a measured 8.9 (Afanas'ev and Stesmans, 2000), and MgO's barriers on GaN are 2.3 eV for holes and 0.1 for electrons, against a measured 1.2 and 2.8 (Supardan and colleagues, 2019)."], "quench_ps": 13.8, "partly_crystallised": false, "strongest_bragg_peak_of_the_cations": 0.206, "barriers_ev": {"electrons": 1.306, "holes": 1.451}, "r2scan_gap_at_one_k_point_ev": 2.393, "largest_force_left_ev_angstrom": 0.129, "structure_from_learned_potential": {"lattice_angstrom": [[9.567, 5.524, 0.0], [-9.567, 5.524, 0.0], [0.0, 0.0, 50.306]], "sites_fractional": [["Ga", 0.9921, 0.4966, 0.5583], ["Ga", 0.1667, 0.8316, 0.5579], ["Ga", 0.0016, 0.0031, 0.5603], ["Ga", 0.1648, 0.3403, 0.5601], ["Ga", 0.3417, 0.6664, 0.557], ["Ga", 0.3333, 0.1682, 0.5575], ["Ga", 0.4953, 0.4981, 0.5536], ["Ga", 0.6751, 0.8351, 0.5556], ["Ga", 0.4964, 0.0053, 0.5574], ["Ga", 0.6667, 0.3334, 0.5551], ["Ga", 0.8229, 0.6606, 0.5595], ["Ga", 0.8286, 0.1626, 0.5596], ["N", 0.1676, 0.6637, 0.546], ["N", 0.3286, 0.0011, 0.5448], ["N", 0.1676, 0.1709, 0.5469], ["N", 0.329, 0.4973, 0.5435], ["N", 0.5049, 0.8399, 0.5452], ["N", 0.4976, 0.3296, 0.5435], ["N", 0.6641, 0.6637, 0.5435], ["N", 0.8403, 0.0051, 0.5447], ["N", 0.6661, 0.1665, 0.5447], ["N", 0.8306, 0.5017, 0.5444], ["N", 0.9955, 0.8308, 0.5471], ["N", 0.9944, 0.3308, 0.5458], ["Ga", 0.1666, 0.6659, 0.5067], ["Ga", 0.3326, 0.0002, 0.506], ["Ga", 0.1664, 0.1675, 0.5072], ["Ga", 0.3315, 0.4991, 0.5054], ["Ga", 0.5006, 0.8343, 0.5062], ["Ga", 0.4993, 0.332, 0.5052], ["Ga", 0.6674, 0.6666, 0.5053], ["Ga", 0.8354, 0.0019, 0.5063], ["Ga", 0.6673, 0.1662, 0.506], ["Ga", 0.8337, 0.5011, 0.5059], ["Ga", 0.9989, 0.8332, 0.5073], ["Ga", 0.9992, 0.3327, 0.507], ["N", 0.0, 0.5, 0.4934], ["N", 0.1667, 0.8333, 0.4934], ["N", 0.0, 0.0, 0.4934], ["N", 0.1667, 0.3333, 0.4934], ["N", 0.3333, 0.6667, 0.4934], ["N", 0.3333, 0.1667, 0.4934], ["N", 0.5, 0.5, 0.4934], ["N", 0.6667, 0.8333, 0.4934], ["N", 0.5, 0.0, 0.4934], ["N", 0.6667, 0.3333, 0.4934], ["N", 0.8333, 0.6667, 0.4934], ["N", 0.8333, 0.1667, 0.4934], ["Ga", 0.0, 0.5, 0.4545], ["Ga", 0.1667, 0.8333, 0.4545], ["Ga", 0.0, 0.0, 0.4545], ["Ga", 0.1667, 0.3333, 0.4545], ["Ga", 0.3333, 0.6667, 0.4545], ["Ga", 0.3333, 0.1667, 0.4545], ["Ga", 0.5, 0.5, 0.4545], ["Ga", 0.6667, 0.8333, 0.4545], ["Ga", 0.5, 0.0, 0.4545], ["Ga", 0.6667, 0.3333, 0.4545], ["Ga", 0.8333, 0.6667, 0.4545], ["Ga", 0.8333, 0.1667, 0.4545], ["N", 0.1667, 0.6667, 0.4418], ["N", 0.3333, 1.0, 0.4418], ["N", 0.1667, 0.1667, 0.4418], ["N", 0.3333, 0.5, 0.4418], ["N", 0.5, 0.8333, 0.4418], ["N", 0.5, 0.3333, 0.4418], ["N", 0.6667, 0.6667, 0.4418], ["N", 0.8333, 1.0, 0.4418], ["N", 0.6667, 0.1667, 0.4418], ["N", 0.8333, 0.5, 0.4418], ["N", 0.0, 0.8333, 0.4418], ["N", 1.0, 0.3333, 0.4418], ["Ga", 0.1667, 0.6667, 0.4029], ["Ga", 0.3333, 1.0, 0.4029], ["Ga", 0.1667, 0.1667, 0.4029], ["Ga", 0.3333, 0.5, 0.4029], ["Ga", 0.5, 0.8333, 0.4029], ["Ga", 0.5, 0.3333, 0.4029], ["Ga", 0.6667, 0.6667, 0.4029], ["Ga", 0.8333, 1.0, 0.4029], ["Ga", 0.6667, 0.1667, 0.4029], ["Ga", 0.8333, 0.5, 0.4029], ["Ga", 0.0, 0.8333, 0.4029], ["Ga", 1.0, 0.3333, 0.4029], ["N", 0.0, 0.5, 0.3901], ["N", 0.1667, 0.8333, 0.3901], ["N", 0.0, 0.0, 0.3901], ["N", 0.1667, 0.3333, 0.3901], ["N", 0.3333, 0.6667, 0.3901], ["N", 0.3333, 0.1667, 0.3901], ["N", 0.5, 0.5, 0.3901], ["N", 0.6667, 0.8333, 0.3901], ["N", 0.5, 0.0, 0.3901], ["N", 0.6667, 0.3333, 0.3901], ["N", 0.8333, 0.6667, 0.3901], ["N", 0.8333, 0.1667, 0.3901], ["Ga", 0.0, 0.5, 0.3512], ["Ga", 0.1667, 0.8333, 0.3512], ["Ga", 0.0, 0.0, 0.3512], ["Ga", 0.1667, 0.3333, 0.3512], ["Ga", 0.3333, 0.6667, 0.3512], ["Ga", 0.3333, 0.1667, 0.3512], ["Ga", 0.5, 0.5, 0.3512], ["Ga", 0.6667, 0.8333, 0.3512], ["Ga", 0.5, 0.0, 0.3512], ["Ga", 0.6667, 0.3333, 0.3512], ["Ga", 0.8333, 0.6667, 0.3512], ["Ga", 0.8333, 0.1667, 0.3512], ["N", 0.1667, 0.6667, 0.3385], ["N", 0.3333, 1.0, 0.3385], ["N", 0.1667, 0.1667, 0.3385], ["N", 0.3333, 0.5, 0.3385], ["N", 0.5, 0.8333, 0.3385], ["N", 0.5, 0.3333, 0.3385], ["N", 0.6667, 0.6667, 0.3385], ["N", 0.8333, 1.0, 0.3385], ["N", 0.6667, 0.1667, 0.3385], ["N", 0.8333, 0.5, 0.3385], ["N", 0.0, 0.8333, 0.3385], ["N", 1.0, 0.3333, 0.3385], ["H", 0.3333, 1.0, 0.3182], ["H", 0.1667, 0.1667, 0.3182], ["H", 0.3333, 0.5, 0.3182], ["H", 0.5, 0.8333, 0.3182], ["H", 0.6667, 0.6667, 0.3182], ["H", 0.6667, 0.1667, 0.3182], ["H", 0.8333, 0.5, 0.3182], ["H", 0.0, 0.8333, 0.3182], ["H", 1.0, 0.3333, 0.3182], ["Ga", 0.9734, 0.4804, 0.0], ["Ga", 0.1694, 0.8296, 0.9961], ["Ga", 0.9944, 0.0098, 0.9975], ["Ga", 0.165, 0.3376, 0.9992], ["Ga", 0.3309, 0.6612, 0.0061], ["Ga", 0.332, 0.1609, 0.9968], ["Ga", 0.5049, 0.4931, 0.9974], ["Ga", 0.6589, 0.8259, 0.9994], ["Ga", 0.5045, 0.0012, 0.9979], ["Ga", 0.6823, 0.3364, 0.0013], ["Ga", 0.8314, 0.6706, 0.9982], ["Ga", 0.83, 0.1668, 0.0063], ["N", 0.1558, 0.6537, 0.0101], ["N", 0.3333, 0.9946, 0.0112], ["N", 0.1674, 0.1705, 0.0113], ["N", 0.3385, 0.4976, 0.0128], ["N", 0.4944, 0.8318, 0.0132], ["N", 0.5039, 0.3257, 0.0113], ["N", 0.6639, 0.6632, 0.0125], ["N", 0.8247, 0.9962, 0.0134], ["N", 0.6635, 0.1639, 0.0146], ["N", 0.8325, 0.5119, 0.0153], ["N", 0.0035, 0.8398, 0.0098], ["N", 0.9982, 0.3311, 0.0142], ["Ga", 0.1635, 0.6659, 0.0512], ["Ga", 0.3333, 0.9996, 0.0502], ["Ga", 0.1671, 0.1665, 0.0504], ["Ga", 0.3349, 0.4981, 0.0519], ["Ga", 0.5013, 0.8353, 0.052], ["Ga", 0.5, 0.3319, 0.0505], ["Ga", 0.6665, 0.6653, 0.0509], ["Ga", 0.8329, 0.998, 0.0521], ["Ga", 0.6647, 0.1662, 0.0528], ["Ga", 0.8329, 0.5022, 0.0527], ["Ga", 0.0005, 0.8341, 0.0497], ["Ga", 0.0015, 0.3343, 0.0527], ["N", 0.0, 0.5, 0.0644], ["N", 0.1667, 0.8333, 0.0644], ["N", 0.0, 0.0, 0.0644], ["N", 0.1667, 0.3333, 0.0644], ["N", 0.3333, 0.6667, 0.0644], ["N", 0.3333, 0.1667, 0.0644], ["N", 0.5, 0.5, 0.0644], ["N", 0.6667, 0.8333, 0.0644], ["N", 0.5, 0.0, 0.0644], ["N", 0.6667, 0.3333, 0.0644], ["N", 0.8333, 0.6667, 0.0644], ["N", 0.8333, 0.1667, 0.0644], ["Ga", 0.0, 0.5, 0.1033], ["Ga", 0.1667, 0.8333, 0.1033], ["Ga", 0.0, 0.0, 0.1033], ["Ga", 0.1667, 0.3333, 0.1033], ["Ga", 0.3333, 0.6667, 0.1033], ["Ga", 0.3333, 0.1667, 0.1033], ["Ga", 0.5, 0.5, 0.1033], ["Ga", 0.6667, 0.8333, 0.1033], ["Ga", 0.5, 0.0, 0.1033], ["Ga", 0.6667, 0.3333, 0.1033], ["Ga", 0.8333, 0.6667, 0.1033], ["Ga", 0.8333, 0.1667, 0.1033], ["N", 0.1667, 0.6667, 0.116], ["N", 0.3333, 1.0, 0.116], ["N", 0.1667, 0.1667, 0.116], ["N", 0.3333, 0.5, 0.116], ["N", 0.5, 0.8333, 0.116], ["N", 0.5, 0.3333, 0.116], ["N", 0.6667, 0.6667, 0.116], ["N", 0.8333, 1.0, 0.116], ["N", 0.6667, 0.1667, 0.116], ["N", 0.8333, 0.5, 0.116], ["N", 0.0, 0.8333, 0.116], ["N", 1.0, 0.3333, 0.116], ["Ga", 0.1667, 0.6667, 0.1549], ["Ga", 0.3333, 1.0, 0.1549], ["Ga", 0.1667, 0.1667, 0.1549], ["Ga", 0.3333, 0.5, 0.1549], ["Ga", 0.5, 0.8333, 0.1549], ["Ga", 0.5, 0.3333, 0.1549], ["Ga", 0.6667, 0.6667, 0.1549], ["Ga", 0.8333, 1.0, 0.1549], ["Ga", 0.6667, 0.1667, 0.1549], ["Ga", 0.8333, 0.5, 0.1549], ["Ga", 0.0, 0.8333, 0.1549], ["Ga", 1.0, 0.3333, 0.1549], ["N", 0.0, 0.5, 0.1676], ["N", 0.1667, 0.8333, 0.1676], ["N", 0.0, 0.0, 0.1676], ["N", 0.1667, 0.3333, 0.1676], ["N", 0.3333, 0.6667, 0.1676], ["N", 0.3333, 0.1667, 0.1676], ["N", 0.5, 0.5, 0.1676], ["N", 0.6667, 0.8333, 0.1676], ["N", 0.5, 0.0, 0.1676], ["N", 0.6667, 0.3333, 0.1676], ["N", 0.8333, 0.6667, 0.1676], ["N", 0.8333, 0.1667, 0.1676], ["Ga", 0.0, 0.5, 0.2065], ["Ga", 0.1667, 0.8333, 0.2065], ["Ga", 0.0, 0.0, 0.2065], ["Ga", 0.1667, 0.3333, 0.2065], ["Ga", 0.3333, 0.6667, 0.2065], ["Ga", 0.3333, 0.1667, 0.2065], ["Ga", 0.5, 0.5, 0.2065], ["Ga", 0.6667, 0.8333, 0.2065], ["Ga", 0.5, 0.0, 0.2065], ["Ga", 0.6667, 0.3333, 0.2065], ["Ga", 0.8333, 0.6667, 0.2065], ["Ga", 0.8333, 0.1667, 0.2065], ["N", 0.1667, 0.6667, 0.2192], ["N", 0.3333, 1.0, 0.2192], ["N", 0.1667, 0.1667, 0.2192], ["N", 0.3333, 0.5, 0.2192], ["N", 0.5, 0.8333, 0.2192], ["N", 0.5, 0.3333, 0.2192], ["N", 0.6667, 0.6667, 0.2192], ["N", 0.8333, 1.0, 0.2192], ["N", 0.6667, 0.1667, 0.2192], ["N", 0.8333, 0.5, 0.2192], ["N", 0.0, 0.8333, 0.2192], ["N", 1.0, 0.3333, 0.2192], ["H", 0.3333, 1.0, 0.2395], ["H", 0.1667, 0.1667, 0.2395], ["H", 0.3333, 0.5, 0.2395], ["H", 0.5, 0.8333, 0.2395], ["H", 0.6667, 0.6667, 0.2395], ["H", 0.6667, 0.1667, 0.2395], ["H", 0.8333, 0.5, 0.2395], ["H", 0.0, 0.8333, 0.2395], ["H", 1.0, 0.3333, 0.2395], ["O", 0.7954, 0.7606, 0.7352], ["Si", 0.1097, 0.6672, 0.6616], ["Ca", 0.2417, 0.3749, 0.8785], ["Ca", 0.9512, 0.2094, 0.7377], ["Ca", 0.6187, 0.6261, 0.7657], ["O", 0.1246, 0.3531, 0.7043], ["Ca", 0.4663, 0.8268, 0.6697], ["O", 0.0252, 0.1965, 0.831], ["O", 0.2707, 0.247, 0.6636], ["O", 0.3256, 0.5179, 0.9139], ["O", 0.277, 0.0148, 0.8926], ["O", 0.8343, 0.1124, 0.7003], ["Ca", 0.9063, 0.6435, 0.718], ["Ca", 0.429, 0.7199, 0.8928], ["O", 0.4943, 0.0815, 0.6564], ["O", 0.7007, 0.1155, 0.8335], ["Si", 0.9806, 0.0514, 0.8452], ["O", 0.7938, 0.2119, 0.9067], ["Ca", 0.6124, 0.6491, 0.6177], ["O", 0.2594, 0.7846, 0.6486], ["Ca", 0.2917, 0.3164, 0.9421], ["O", 0.0951, 0.6494, 0.6935], ["O", 0.5092, 0.9101, 0.7129], ["O", 0.465, 0.5495, 0.8038], ["Ca", 0.3252, 0.1163, 0.8278], ["O", 0.503, 0.4631, 0.9618], ["Ca", 0.5355, 0.862, 0.6058], ["O", 0.4817, 0.0154, 0.5937], ["O", 0.6691, 0.4488, 0.7552], ["O", 0.8906, 0.6984, 0.8472], ["Ca", 0.9706, 0.3245, 0.6197], ["O", 0.0787, 0.2521, 0.7762], ["Ca", 0.2597, 0.4851, 0.7829], ["Ca", 0.1567, 0.5289, 0.9368], ["O", 0.827, 0.6625, 0.9614], ["O", 0.3673, 0.1993, 0.598], ["O", 0.3252, 0.3238, 0.7566], ["O", 0.8127, 0.6922, 0.7954], ["Ca", 0.8512, 0.1085, 0.798], ["O", 0.6427, 0.3347, 0.5922], ["O", 0.0217, 0.012, 0.5974], ["Ca", 0.3702, 0.4506, 0.7184], ["O", 0.1036, 0.5397, 0.8087], ["O", 0.5533, 0.0317, 0.963], ["O", 0.4488, 0.4434, 0.8532], ["O", 0.7023, 0.8341, 0.591], ["Ca", 0.2988, 0.6922, 0.7204], ["Ca", 0.7321, 0.0069, 0.9425], ["O", 0.4061, 0.6547, 0.848], ["O", 0.0941, 0.5186, 0.6496], ["O", 0.9538, 0.0194, 0.9627], ["O", 0.3849, 0.6167, 0.6874], ["O", 0.9686, 0.4951, 0.5944], ["O", 0.5219, 0.0979, 0.7932], ["O", 0.5537, 0.1955, 0.7336], ["O", 0.1839, 0.1828, 0.9035], ["O", 0.6638, 0.695, 0.839], ["Ca", 0.8384, 0.9995, 0.6224], ["O", 0.3131, 0.1404, 0.9608], ["O", 0.7999, 0.1424, 0.5961], ["O", 0.7972, 0.3159, 0.6502], ["O", 0.6487, 0.8414, 0.9066], ["Ca", 0.9796, 0.8655, 0.7637], ["O", 0.0121, 0.8893, 0.9013], ["O", 0.4017, 0.6167, 0.749], ["O", 0.2222, 0.1054, 0.7866], ["Si", 0.3219, 0.9115, 0.8773], ["Ca", 0.1818, 0.2069, 0.6199], ["Ca", 0.2466, 0.7096, 0.8345], ["Si", 0.1395, 0.0359, 0.8902], ["O", 0.0424, 0.3737, 0.8799], ["O", 0.1632, 0.3878, 0.965], ["Ca", 0.6414, 0.1296, 0.6932], ["Si", 0.4889, 0.5808, 0.8352], ["Ca", 0.9131, 0.5422, 0.7852], ["O", 0.9857, 0.6891, 0.6486], ["O", 0.2104, 0.7432, 0.88], ["O", 0.5622, 0.4086, 0.6331], ["O", 0.7928, 0.3076, 0.7996], ["O", 0.7888, 0.3939, 0.7128], ["O", 0.8679, 0.0059, 0.868], ["O", 0.6313, 0.8392, 0.6428], ["O", 0.1817, 0.817, 0.9595], ["O", 0.8257, 0.3672, 0.9743], ["O", 0.5522, 0.4045, 0.7071], ["Ca", 0.0096, 0.8679, 0.9473], ["O", 0.9558, 0.4877, 0.9168], ["Ca", 0.7849, 0.791, 0.8842], ["Ca", 0.6611, 0.4538, 0.8622], ["O", 0.3341, 0.9408, 0.8456], ["Ca", 0.326, 0.9875, 0.6241], ["Ca", 0.9419, 0.3718, 0.6847], ["O", 0.0826, 0.0862, 0.7404], ["Ca", 0.4758, 0.2603, 0.7741], ["O", 0.4869, 0.4694, 0.5898], ["Ca", 0.0578, 0.1404, 0.6868], ["Ca", 0.9563, 0.3609, 0.8365], ["Ca", 0.7122, 0.8954, 0.7206], ["Ca", 0.5514, 0.0124, 0.7547], ["O", 0.0269, 0.699, 0.754], ["Si", 0.8211, 0.7493, 0.8251], ["O", 0.5683, 0.2775, 0.8289], ["O", 0.3743, 0.665, 0.5928], ["Ca", 0.1827, 0.6367, 0.6089], ["O", 0.1233, 0.0521, 0.8569], ["Si", 0.6423, 0.3637, 0.7271], ["Ca", 0.7635, 0.4624, 0.9398], ["O", 0.4609, 0.9434, 0.8932], ["Si", 0.9049, 0.3617, 0.8943], ["Si", 0.5117, 0.3509, 0.6031], ["Ca", 0.6458, 0.1724, 0.6217], ["Ca", 0.3739, 0.0032, 0.9397], ["Ca", 0.9704, 0.6543, 0.8867], ["O", 0.8401, 0.4135, 0.8698], ["Si", 0.6442, 0.1981, 0.8149], ["Ca", 0.4754, 0.2754, 0.6696], ["O", 0.7984, 0.6444, 0.5963], ["O", 0.632, 0.8103, 0.9645], ["Ca", 0.6865, 0.0404, 0.8769], ["O", 0.7565, 0.0282, 0.7586], ["O", 0.9066, 0.925, 0.8214], ["O", 0.7342, 0.5798, 0.9024], ["O", 0.0051, 0.1801, 0.6461], ["Si", 0.1763, 0.1878, 0.7651], ["Ca", 0.6184, 0.6525, 0.9377], ["Ca", 0.9907, 0.8104, 0.6117], ["Ca", 0.2395, 0.4391, 0.6646], ["O", 0.1768, 0.8295, 0.5945], ["O", 0.1574, 0.3581, 0.596], ["Ca", 0.8157, 0.4943, 0.6255]]}, "structure_after_r2scan": {"lattice_angstrom": [[9.567, 5.524, 0.0], [-9.567, 5.524, 0.0], [0.0, 0.0, 50.306]], "sites_fractional": [["Ga", 0.9933, 0.4973, 0.5586], ["Ga", 0.1696, 0.833, 0.5579], ["Ga", 0.0039, 0.0038, 0.5598], ["Ga", 0.1663, 0.3413, 0.5598], ["Ga", 0.3434, 0.6668, 0.557], ["Ga", 0.3358, 0.1695, 0.5575], ["Ga", 0.4969, 0.499, 0.5539], ["Ga", 0.6763, 0.8358, 0.5554], ["Ga", 0.499, 0.0065, 0.5575], ["Ga", 0.6688, 0.3344, 0.5551], ["Ga", 0.8251, 0.6617, 0.5595], ["Ga", 0.8311, 0.1644, 0.5594], ["N", 0.1692, 0.6642, 0.5462], ["N", 0.3313, 0.0026, 0.5448], ["N", 0.17, 0.1722, 0.5467], ["N", 0.3313, 0.4982, 0.5435], ["N", 0.5062, 0.8407, 0.5452], ["N", 0.4998, 0.3311, 0.5436], ["N", 0.6657, 0.6642, 0.5436], ["N", 0.8418, 0.006, 0.5447], ["N", 0.6681, 0.1677, 0.5447], ["N", 0.8325, 0.5027, 0.5445], ["N", 0.9979, 0.8314, 0.547], ["N", 0.9962, 0.3324, 0.5457], ["Ga", 0.1667, 0.6658, 0.5069], ["Ga", 0.333, 0.0005, 0.506], ["Ga", 0.1668, 0.1678, 0.5071], ["Ga", 0.3318, 0.4992, 0.5055], ["Ga", 0.5008, 0.8345, 0.5063], ["Ga", 0.4996, 0.3323, 0.5052], ["Ga", 0.6676, 0.6666, 0.5054], ["Ga", 0.8356, 0.0021, 0.5063], ["Ga", 0.6676, 0.1664, 0.506], ["Ga", 0.834, 0.5014, 0.506], ["Ga", 0.9991, 0.8331, 0.5073], ["Ga", 0.9993, 0.3329, 0.507], ["N", 0.0, 0.5, 0.4934], ["N", 0.1667, 0.8333, 0.4934], ["N", 0.0, 0.0, 0.4934], ["N", 0.1667, 0.3333, 0.4934], ["N", 0.3333, 0.6667, 0.4934], ["N", 0.3333, 0.1667, 0.4934], ["N", 0.5, 0.5, 0.4934], ["N", 0.6667, 0.8333, 0.4934], ["N", 0.5, 0.0, 0.4934], ["N", 0.6667, 0.3333, 0.4934], ["N", 0.8333, 0.6667, 0.4934], ["N", 0.8333, 0.1667, 0.4934], ["Ga", 0.0, 0.5, 0.4545], ["Ga", 0.1667, 0.8333, 0.4545], ["Ga", 0.0, 0.0, 0.4545], ["Ga", 0.1667, 0.3333, 0.4545], ["Ga", 0.3333, 0.6667, 0.4545], ["Ga", 0.3333, 0.1667, 0.4545], ["Ga", 0.5, 0.5, 0.4545], ["Ga", 0.6667, 0.8333, 0.4545], ["Ga", 0.5, 0.0, 0.4545], ["Ga", 0.6667, 0.3333, 0.4545], ["Ga", 0.8333, 0.6667, 0.4545], ["Ga", 0.8333, 0.1667, 0.4545], ["N", 0.1667, 0.6667, 0.4418], ["N", 0.3333, 1.0, 0.4418], ["N", 0.1667, 0.1667, 0.4418], ["N", 0.3333, 0.5, 0.4418], ["N", 0.5, 0.8333, 0.4418], ["N", 0.5, 0.3333, 0.4418], ["N", 0.6667, 0.6667, 0.4418], ["N", 0.8333, 1.0, 0.4418], ["N", 0.6667, 0.1667, 0.4418], ["N", 0.8333, 0.5, 0.4418], ["N", 0.0, 0.8333, 0.4418], ["N", 1.0, 0.3333, 0.4418], ["Ga", 0.1667, 0.6667, 0.4029], ["Ga", 0.3333, 1.0, 0.4029], ["Ga", 0.1667, 0.1667, 0.4029], ["Ga", 0.3333, 0.5, 0.4029], ["Ga", 0.5, 0.8333, 0.4029], ["Ga", 0.5, 0.3333, 0.4029], ["Ga", 0.6667, 0.6667, 0.4029], ["Ga", 0.8333, 1.0, 0.4029], ["Ga", 0.6667, 0.1667, 0.4029], ["Ga", 0.8333, 0.5, 0.4029], ["Ga", 0.0, 0.8333, 0.4029], ["Ga", 1.0, 0.3333, 0.4029], ["N", 0.0, 0.5, 0.3901], ["N", 0.1667, 0.8333, 0.3901], ["N", 0.0, 0.0, 0.3901], ["N", 0.1667, 0.3333, 0.3901], ["N", 0.3333, 0.6667, 0.3901], ["N", 0.3333, 0.1667, 0.3901], ["N", 0.5, 0.5, 0.3901], ["N", 0.6667, 0.8333, 0.3901], ["N", 0.5, 0.0, 0.3901], ["N", 0.6667, 0.3333, 0.3901], ["N", 0.8333, 0.6667, 0.3901], ["N", 0.8333, 0.1667, 0.3901], ["Ga", 0.0, 0.5, 0.3512], ["Ga", 0.1667, 0.8333, 0.3512], ["Ga", 0.0, 0.0, 0.3512], ["Ga", 0.1667, 0.3333, 0.3512], ["Ga", 0.3333, 0.6667, 0.3512], ["Ga", 0.3333, 0.1667, 0.3512], ["Ga", 0.5, 0.5, 0.3512], ["Ga", 0.6667, 0.8333, 0.3512], ["Ga", 0.5, 0.0, 0.3512], ["Ga", 0.6667, 0.3333, 0.3512], ["Ga", 0.8333, 0.6667, 0.3512], ["Ga", 0.8333, 0.1667, 0.3512], ["N", 0.1667, 0.6667, 0.3385], ["N", 0.3333, 1.0, 0.3385], ["N", 0.1667, 0.1667, 0.3385], ["N", 0.3333, 0.5, 0.3385], ["N", 0.5, 0.8333, 0.3385], ["N", 0.5, 0.3333, 0.3385], ["N", 0.6667, 0.6667, 0.3385], ["N", 0.8333, 1.0, 0.3385], ["N", 0.6667, 0.1667, 0.3385], ["N", 0.8333, 0.5, 0.3385], ["N", 0.0, 0.8333, 0.3385], ["N", 1.0, 0.3333, 0.3385], ["H", 0.3333, 1.0, 0.3182], ["H", 0.1667, 0.1667, 0.3182], ["H", 0.3333, 0.5, 0.3182], ["H", 0.5, 0.8333, 0.3182], ["H", 0.6667, 0.6667, 0.3182], ["H", 0.6667, 0.1667, 0.3182], ["H", 0.8333, 0.5, 0.3182], ["H", 0.0, 0.8333, 0.3182], ["H", 1.0, 0.3333, 0.3182], ["Ga", 0.9748, 0.4808, 0.9998], ["Ga", 0.1731, 0.8295, 0.9966], ["Ga", 0.995, 0.0101, 0.998], ["Ga", 0.1659, 0.3418, 0.9997], ["Ga", 0.3325, 0.6614, 0.0064], ["Ga", 0.3314, 0.1616, 0.9973], ["Ga", 0.5056, 0.494, 0.9979], ["Ga", 0.6583, 0.8235, 0.0001], ["Ga", 0.5062, 0.0022, 0.9986], ["Ga", 0.6839, 0.3382, 0.0006], ["Ga", 0.8331, 0.6696, 0.998], ["Ga", 0.8308, 0.1673, 0.0065], ["N", 0.1572, 0.6538, 0.0105], ["N", 0.3347, 0.9959, 0.0114], ["N", 0.1673, 0.1726, 0.0114], ["N", 0.3402, 0.4986, 0.0134], ["N", 0.4957, 0.8325, 0.0135], ["N", 0.5047, 0.3258, 0.0112], ["N", 0.6661, 0.6627, 0.0128], ["N", 0.8248, 0.9961, 0.0134], ["N", 0.6654, 0.1664, 0.0145], ["N", 0.8336, 0.5113, 0.0152], ["N", 0.0062, 0.8407, 0.0096], ["N", 0.9981, 0.3318, 0.0143], ["Ga", 0.1633, 0.6656, 0.0512], ["Ga", 0.3335, 0.9998, 0.0503], ["Ga", 0.1671, 0.1671, 0.0504], ["Ga", 0.3352, 0.4983, 0.0521], ["Ga", 0.5013, 0.8354, 0.0521], ["Ga", 0.5005, 0.3319, 0.0503], ["Ga", 0.6668, 0.665, 0.0511], ["Ga", 0.8327, 0.9981, 0.0521], ["Ga", 0.6648, 0.1667, 0.0527], ["Ga", 0.8328, 0.5021, 0.0525], ["Ga", 0.0007, 0.8341, 0.0496], ["Ga", 0.0014, 0.3345, 0.0527], ["N", 0.0, 0.5, 0.0644], ["N", 0.1667, 0.8333, 0.0644], ["N", 0.0, 0.0, 0.0644], ["N", 0.1667, 0.3333, 0.0644], ["N", 0.3333, 0.6667, 0.0644], ["N", 0.3333, 0.1667, 0.0644], ["N", 0.5, 0.5, 0.0644], ["N", 0.6667, 0.8333, 0.0644], ["N", 0.5, 0.0, 0.0644], ["N", 0.6667, 0.3333, 0.0644], ["N", 0.8333, 0.6667, 0.0644], ["N", 0.8333, 0.1667, 0.0644], ["Ga", 0.0, 0.5, 0.1033], ["Ga", 0.1667, 0.8333, 0.1033], ["Ga", 0.0, 0.0, 0.1033], ["Ga", 0.1667, 0.3333, 0.1033], ["Ga", 0.3333, 0.6667, 0.1033], ["Ga", 0.3333, 0.1667, 0.1033], ["Ga", 0.5, 0.5, 0.1033], ["Ga", 0.6667, 0.8333, 0.1033], ["Ga", 0.5, 0.0, 0.1033], ["Ga", 0.6667, 0.3333, 0.1033], ["Ga", 0.8333, 0.6667, 0.1033], ["Ga", 0.8333, 0.1667, 0.1033], ["N", 0.1667, 0.6667, 0.116], ["N", 0.3333, 1.0, 0.116], ["N", 0.1667, 0.1667, 0.116], ["N", 0.3333, 0.5, 0.116], ["N", 0.5, 0.8333, 0.116], ["N", 0.5, 0.3333, 0.116], ["N", 0.6667, 0.6667, 0.116], ["N", 0.8333, 1.0, 0.116], ["N", 0.6667, 0.1667, 0.116], ["N", 0.8333, 0.5, 0.116], ["N", 0.0, 0.8333, 0.116], ["N", 1.0, 0.3333, 0.116], ["Ga", 0.1667, 0.6667, 0.1549], ["Ga", 0.3333, 1.0, 0.1549], ["Ga", 0.1667, 0.1667, 0.1549], ["Ga", 0.3333, 0.5, 0.1549], ["Ga", 0.5, 0.8333, 0.1549], ["Ga", 0.5, 0.3333, 0.1549], ["Ga", 0.6667, 0.6667, 0.1549], ["Ga", 0.8333, 1.0, 0.1549], ["Ga", 0.6667, 0.1667, 0.1549], ["Ga", 0.8333, 0.5, 0.1549], ["Ga", 0.0, 0.8333, 0.1549], ["Ga", 1.0, 0.3333, 0.1549], ["N", 0.0, 0.5, 0.1676], ["N", 0.1667, 0.8333, 0.1676], ["N", 0.0, 0.0, 0.1676], ["N", 0.1667, 0.3333, 0.1676], ["N", 0.3333, 0.6667, 0.1676], ["N", 0.3333, 0.1667, 0.1676], ["N", 0.5, 0.5, 0.1676], ["N", 0.6667, 0.8333, 0.1676], ["N", 0.5, 0.0, 0.1676], ["N", 0.6667, 0.3333, 0.1676], ["N", 0.8333, 0.6667, 0.1676], ["N", 0.8333, 0.1667, 0.1676], ["Ga", 0.0, 0.5, 0.2065], ["Ga", 0.1667, 0.8333, 0.2065], ["Ga", 0.0, 0.0, 0.2065], ["Ga", 0.1667, 0.3333, 0.2065], ["Ga", 0.3333, 0.6667, 0.2065], ["Ga", 0.3333, 0.1667, 0.2065], ["Ga", 0.5, 0.5, 0.2065], ["Ga", 0.6667, 0.8333, 0.2065], ["Ga", 0.5, 0.0, 0.2065], ["Ga", 0.6667, 0.3333, 0.2065], ["Ga", 0.8333, 0.6667, 0.2065], ["Ga", 0.8333, 0.1667, 0.2065], ["N", 0.1667, 0.6667, 0.2192], ["N", 0.3333, 1.0, 0.2192], ["N", 0.1667, 0.1667, 0.2192], ["N", 0.3333, 0.5, 0.2192], ["N", 0.5, 0.8333, 0.2192], ["N", 0.5, 0.3333, 0.2192], ["N", 0.6667, 0.6667, 0.2192], ["N", 0.8333, 1.0, 0.2192], ["N", 0.6667, 0.1667, 0.2192], ["N", 0.8333, 0.5, 0.2192], ["N", 0.0, 0.8333, 0.2192], ["N", 1.0, 0.3333, 0.2192], ["H", 0.3333, 1.0, 0.2395], ["H", 0.1667, 0.1667, 0.2395], ["H", 0.3333, 0.5, 0.2395], ["H", 0.5, 0.8333, 0.2395], ["H", 0.6667, 0.6667, 0.2395], ["H", 0.6667, 0.1667, 0.2395], ["H", 0.8333, 0.5, 0.2395], ["H", 0.0, 0.8333, 0.2395], ["H", 1.0, 0.3333, 0.2395], ["O", 0.8211, 0.7812, 0.735], ["Si", 0.1239, 0.676, 0.6618], ["Ca", 0.2763, 0.4153, 0.8806], ["Ca", 0.9861, 0.2214, 0.738], ["Ca", 0.6425, 0.6457, 0.766], ["O", 0.1453, 0.3624, 0.7035], ["Ca", 0.4811, 0.8422, 0.6697], ["O", 0.0547, 0.2232, 0.8316], ["O", 0.2792, 0.2535, 0.6616], ["O", 0.3572, 0.5563, 0.9161], ["O", 0.3066, 0.0498, 0.8935], ["O", 0.8566, 0.1295, 0.701], ["Ca", 0.9254, 0.6561, 0.7198], ["Ca", 0.4565, 0.7577, 0.8939], ["O", 0.504, 0.0852, 0.6561], ["O", 0.7418, 0.1585, 0.8353], ["Si", 0.0048, 0.0798, 0.8467], ["O", 0.8084, 0.2814, 0.9049], ["Ca", 0.6191, 0.6527, 0.6177], ["O", 0.2726, 0.7913, 0.6481], ["Ca", 0.2904, 0.3222, 0.9439], ["O", 0.1133, 0.666, 0.6938], ["O", 0.5344, 0.9303, 0.7123], ["O", 0.4931, 0.5847, 0.8045], ["Ca", 0.368, 0.1922, 0.8334], ["O", 0.4993, 0.4645, 0.9624], ["Ca", 0.5348, 0.8606, 0.6063], ["O", 0.4895, 0.0191, 0.5939], ["O", 0.6875, 0.47, 0.7533], ["O", 0.9229, 0.7374, 0.8481], ["Ca", 0.9779, 0.3283, 0.6203], ["O", 0.1113, 0.2868, 0.7775], ["Ca", 0.2911, 0.5189, 0.7831], ["Ca", 0.1929, 0.5746, 0.9406], ["O", 0.8345, 0.6628, 0.9614], ["O", 0.3727, 0.2019, 0.5978], ["O", 0.3584, 0.3556, 0.7582], ["O", 0.8386, 0.7206, 0.7965], ["Ca", 0.882, 0.1379, 0.7984], ["O", 0.6484, 0.3381, 0.5922], ["O", 0.0255, 0.0129, 0.5968], ["Ca", 0.3911, 0.4713, 0.719], ["O", 0.1528, 0.5879, 0.8094], ["O", 0.555, 0.0303, 0.9636], ["O", 0.4689, 0.4523, 0.8518], ["O", 0.7014, 0.8347, 0.5908], ["Ca", 0.3245, 0.7195, 0.7207], ["Ca", 0.7377, 0.9996, 0.9454], ["O", 0.4302, 0.6692, 0.8508], ["O", 0.1065, 0.5252, 0.6504], ["O", 0.9531, 0.0173, 0.9631], ["O", 0.3985, 0.6326, 0.6881], ["O", 0.9711, 0.4966, 0.5948], ["O", 0.5809, 0.1334, 0.792], ["O", 0.5728, 0.2129, 0.733], ["O", 0.2084, 0.2138, 0.9037], ["O", 0.6871, 0.7099, 0.841], ["Ca", 0.8425, 0.0009, 0.6211], ["O", 0.3028, 0.1356, 0.9614], ["O", 0.8077, 0.1489, 0.596], ["O", 0.8066, 0.3188, 0.651], ["O", 0.6729, 0.8638, 0.9084], ["Ca", 0.9991, 0.8873, 0.7638], ["O", 0.0417, 0.9191, 0.9031], ["O", 0.4304, 0.6462, 0.7489], ["O", 0.268, 0.1567, 0.7921], ["Si", 0.3637, 0.9598, 0.8766], ["Ca", 0.1858, 0.2092, 0.6188], ["Ca", 0.3053, 0.7646, 0.8329], ["Si", 0.1653, 0.0657, 0.8912], ["O", 0.0661, 0.3881, 0.8801], ["O", 0.1691, 0.4056, 0.9662], ["Ca", 0.6645, 0.1482, 0.6917], ["Si", 0.5129, 0.5993, 0.8362], ["Ca", 0.9585, 0.5812, 0.7882], ["O", 0.999, 0.6949, 0.6483], ["O", 0.2558, 0.7898, 0.8777], ["O", 0.5686, 0.4094, 0.6333], ["O", 0.8428, 0.3463, 0.8002], ["O", 0.8034, 0.4118, 0.7113], ["O", 0.8966, 0.0382, 0.8703], ["O", 0.6391, 0.8426, 0.6428], ["O", 0.1927, 0.8135, 0.9599], ["O", 0.8287, 0.3705, 0.9737], ["O", 0.5619, 0.4149, 0.7058], ["Ca", 0.0189, 0.8714, 0.9482], ["O", 0.0095, 0.5393, 0.9153], ["Ca", 0.8121, 0.8199, 0.8858], ["Ca", 0.7062, 0.4936, 0.8613], ["O", 0.3822, 0.0011, 0.8456], ["Ca", 0.3333, 0.9927, 0.6238], ["Ca", 0.9592, 0.3853, 0.6854], ["O", 0.1186, 0.1086, 0.7457], ["Ca", 0.5071, 0.2804, 0.7751], ["O", 0.4923, 0.4726, 0.5903], ["Ca", 0.0701, 0.1517, 0.6842], ["Ca", 0.0056, 0.4004, 0.836], ["Ca", 0.7326, 0.9115, 0.7205], ["Ca", 0.5861, 0.0382, 0.754], ["O", 0.0543, 0.7239, 0.755], ["Si", 0.8452, 0.7785, 0.8261], ["O", 0.6132, 0.3207, 0.8264], ["O", 0.3752, 0.6651, 0.5928], ["Ca", 0.1852, 0.6397, 0.6088], ["O", 0.1453, 0.0756, 0.8583], ["Si", 0.657, 0.3802, 0.7257], ["Ca", 0.7982, 0.4746, 0.9364], ["O", 0.4988, 0.9873, 0.8937], ["Si", 0.9463, 0.4133, 0.8926], ["Si", 0.5172, 0.3535, 0.6032], ["Ca", 0.6545, 0.1782, 0.6214], ["Ca", 0.3817, 0.0131, 0.9403], ["Ca", 0.0188, 0.7032, 0.8852], ["O", 0.9037, 0.4794, 0.8669], ["Si", 0.6903, 0.2377, 0.8146], ["Ca", 0.4797, 0.2765, 0.6698], ["O", 0.8037, 0.648, 0.5965], ["O", 0.6279, 0.8014, 0.9652], ["Ca", 0.7271, 0.0908, 0.8787], ["O", 0.7891, 0.0459, 0.7588], ["O", 0.9215, 0.9526, 0.8232], ["O", 0.7619, 0.6049, 0.902], ["O", 0.0075, 0.1774, 0.6448], ["Si", 0.2127, 0.2217, 0.7688], ["Ca", 0.6192, 0.6485, 0.937], ["Ca", 0.9971, 0.8138, 0.6115], ["Ca", 0.2616, 0.4556, 0.6645], ["O", 0.1829, 0.8332, 0.5944], ["O", 0.1611, 0.3613, 0.5956], ["Ca", 0.8219, 0.4985, 0.6262]]}, "definitions": "The barrier for holes is the channel's valence edge less the insulator's, and that for electrons is the insulator's conduction edge less the channel's. By our own rule, the glass's valence edge passes over one filled level for every 20 anions, which in oxides usually puts it 0.2 to 0.7 eV under the highest, and with nitrogen can put it further. Its conduction edge passes over up to as many empty levels that are spread over fewer than ten atoms.", "run_times": ["r²SCAN and HSE06 on the channel's crystal (4 atoms): 11 s on 16 vCPUs (Intel Xeon).", "melt, quench and vibrations of the glass with PET-MAD, 6 runs (110 atoms): 2,308 to 2,383 s each on 4 vCPUs (AMD EPYC).", "r²SCAN relaxation of the glass in the DFT code, 6 runs (110 atoms): 135 to 1,179 s each on 16 vCPUs (AMD EPYC, Intel Xeon).", "levels of the glass in the DFT code, once with HSE06 and twice with dielectric-dependent PBE0, 6 runs (110 atoms): 240 to 661 s each on 16 vCPUs (AMD EPYC).", "melt and quench of the insulator on the channel with PET-MAD, 10 runs (298 atoms): 1,369 to 2,965 s each on 16 vCPUs (AMD EPYC).", "r²SCAN relaxation of the stack in the DFT code, 10 runs (388 atoms): 345 to 1,219 s each on 16 vCPUs (Intel Xeon)."]}